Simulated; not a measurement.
{"formula": "CaFeGaO4", "space_group": "Cmcm", "property": "phonon spectrum", "method": {"name": "harmonic phonons by finite displacements in r²SCAN+U", "program": "The DFT code for the forces and phonopy 4.13 for the interpolation, with our own scripts for the force constants and sums", "known_error": "In our tests of r²SCAN on magnetic insulators, mostly with a U, the highest optical frequency at Γ, without any longitudinal shift, was typically 1% from the measured one and at worst 35% (17 crystals), and the entropy, which lacks the spins' part, up to 22% too low (4)."}, "notes": ["The force constants are from frozen waves at 6 distinct wavevectors, on a superlattice that is at least 11 Å across.", "Its magnetic state has less symmetry than its space group, as has any distortion that comes with it, which can split modes, and where it makes two kinds of one named point, the softer is listed.", "The LO–TO splitting is from Born charges and ε∞ found by perturbation theory with PBEsol+U, on the crystal as relaxed in PBEsol+U, with a U of 3.5 eV on Fe, so the longitudinal modes and the highest frequency are less sure than the rest.", "The optical frequencies at Γ are without the shift of the longitudinal modes.", "The sums over the modes are given whether or not the crystal survives to each temperature, and leave out anharmonicity, thermal expansion and the spins' part.", "An instability between the calculated wavevectors could be missed, as could a weak one to a uniform strain.", "The Debye temperature is that of a Debye spectrum with the same mean frequency, and can lie far from the usual one, which rests on the sound waves.", "The dispersion's lines are in the reciprocal axes of the conventional cell, and run from Γ up to the wave that doubles the primitive cell. A point with * is interpolated, which is least sure for the lowest branches, and can make a real mode imaginary. At ζ = 0 the longitudinal modes have their shift for that direction. The moments make some equivalent directions unlike. Each line is only one of those, and its indices don't say which.", "Wavevectors q are in the reciprocal axes of the conventional cell. After ≡ comes the shortest equivalent one.", "The remaining notes are on the crystal's structure and ground state.", "In our tests on oxides, the gap in r²SCAN with a U missed measured ones by 0.5 eV on average, and was about as often too wide as too narrow.", "r²SCAN+U can choose the wrong magnetic order, or give one to a crystal that really has none."], "structure": {"cell": {"a": 6.106, "b": 9.284, "c": 6.403}, "sites": [["Ca", "4a", 0, 0, 0], ["Fe", "4c", 0, 0.353, 0.25], ["Ga", "4c", 0, 0.646, 0.25], ["O", "8f", 0, 0.2523, 0.5046], ["O", "8g", 0.2206, 0.5023, 0.25]], "relaxed_in": "r²SCAN+U (U = 2.5 eV on Fe)", "starting_structure": "a calculated one from the Alexandria database"}, "values": {"has_imaginary_modes": false, "highest_frequency_cm-1": 748, "optical_frequencies_at_gamma_cm-1": [55, 133, 138, 140, 151, 166, 168, 173, 182, 189, 257, 258, 277, 281, 286, 288, 288, 301, 303, 328, 335, 364, 425, 451, 469, 478, 497, 505, 512, 521, 525, 539, 560, 610, 611, 617, 651, 673, 719], "highest_longitudinal_frequency_at_gamma_cm-1": 747, "frequencies_at_zone_boundary_cm-1": {"q = (1, 0, 0) ≡ (0, 1, 0)": [27, 72, 96, 103, 117, 123, 134, 141, 154, 155, 163, 170, 187, 239, 240, 248, 251, 276, 284, 290, 312, 336, 345, 358, 376, 420, 453, 462, 485, 499, 513, 519, 527, 528, 593, 600, 610, 619, 619, 674, 694, 694], "q = (1/2, 1/2, 0)": [73, 73, 113, 117, 127, 128, 129, 134, 150, 156, 187, 191, 221, 223, 238, 270, 281, 286, 288, 303, 314, 315, 320, 335, 385, 412, 455, 470, 488, 492, 510, 521, 530, 543, 566, 608, 614, 615, 643, 649, 685, 704], "q = (0, 0, 1/2)": [74, 74, 83, 83, 149, 149, 158, 158, 177, 177, 192, 193, 246, 246, 249, 249, 258, 258, 285, 286, 302, 302, 332, 332, 415, 416, 460, 460, 478, 478, 516, 516, 521, 522, 536, 536, 631, 632, 659, 659, 744, 745], "q = (1, 0, 1/2) ≡ (0, 1, 1/2)": [99, 100, 101, 101, 120, 121, 161, 161, 175, 175, 191, 191, 220, 221, 229, 229, 267, 268, 294, 294, 307, 307, 350, 350, 381, 382, 457, 458, 499, 500, 516, 516, 523, 523, 560, 560, 624, 624, 686, 686, 694, 695], "q = (1/2, 1/2, 1/2)": [116, 116, 122, 122, 131, 131, 159, 159, 185, 185, 209, 209, 232, 232, 243, 243, 255, 255, 280, 280, 297, 297, 364, 364, 371, 372, 459, 459, 493, 493, 514, 514, 529, 529, 578, 578, 606, 606, 683, 683, 703, 704]}, "dispersion_cm-1": {"(ζ, 0, 0)": {"ζ = 0": [0, 0, 0, 55, 133, 138, 140, 151, 168, 173, 174, 189, 225, 257, 258, 277, 281, 288, 288, 301, 303, 308, 328, 335, 364, 425, 453, 469, 478, 497, 505, 521, 525, 539, 560, 610, 611, 617, 639, 651, 673, 719], "ζ = 1/2*": [61, 67, 79, 122, 122, 128, 132, 143, 158, 159, 168, 212, 224, 238, 238, 270, 276, 280, 287, 305, 315, 317, 320, 338, 385, 411, 453, 456, 488, 508, 510, 523, 532, 532, 575, 608, 614, 615, 625, 661, 684, 705], "ζ = 1": [27, 72, 96, 103, 117, 123, 134, 141, 154, 155, 163, 170, 187, 239, 240, 248, 251, 276, 284, 290, 312, 336, 345, 358, 376, 420, 453, 462, 485, 499, 513, 519, 527, 528, 593, 600, 610, 619, 619, 674, 694, 694]}, "(0, ζ, 0)": {"ζ = 0": [0, 0, 0, 55, 133, 138, 140, 151, 166, 168, 173, 182, 189, 258, 276, 277, 284, 286, 288, 288, 301, 303, 328, 335, 364, 425, 451, 469, 497, 505, 512, 521, 525, 539, 557, 610, 611, 617, 639, 651, 673, 719], "ζ = 1/2*": [22, 51, 75, 118, 125, 136, 138, 144, 151, 163, 165, 182, 183, 206, 263, 265, 265, 287, 288, 293, 304, 330, 335, 344, 371, 423, 452, 465, 491, 510, 511, 516, 524, 533, 574, 604, 611, 618, 630, 664, 680, 710], "ζ = 1": [27, 72, 96, 103, 117, 123, 134, 141, 154, 155, 163, 170, 187, 239, 240, 248, 251, 276, 284, 290, 312, 336, 345, 358, 376, 420, 453, 462, 485, 499, 513, 519, 527, 528, 593, 600, 610, 619, 619, 674, 694, 694]}, "(0, 0, ζ)": {"ζ = 0": [0, 0, 0, 55, 133, 138, 140, 151, 166, 169, 173, 182, 189, 257, 258, 277, 281, 286, 288, 289, 301, 303, 328, 364, 381, 425, 451, 469, 478, 497, 512, 516, 521, 525, 539, 560, 610, 611, 651, 673, 719, 747], "ζ = 1/4*": [36, 38, 99, 113, 121, 125, 139, 144, 161, 174, 190, 202, 214, 238, 252, 272, 276, 278, 280, 299, 303, 305, 312, 355, 392, 427, 454, 466, 475, 490, 513, 520, 522, 523, 530, 552, 617, 630, 645, 672, 730, 748], "ζ = 1/2": [74, 74, 83, 83, 149, 149, 158, 158, 177, 177, 192, 193, 246, 246, 249, 249, 258, 258, 285, 286, 302, 302, 332, 332, 415, 416, 460, 460, 478, 478, 516, 516, 521, 522, 536, 536, 631, 632, 659, 659, 744, 745]}}, "density_of_states": {"bin_width_cm-1": 40, "percent_of_modes": [0, 2, 7, 11, 8, 6, 8, 10, 5, 3, 2, 5, 9, 7, 3, 6, 4, 5, 1]}, "mean_frequency_cm-1": 355, "mean_frequency_by_element_cm-1": {"Ca": 234, "Fe": 264, "Ga": 238, "O": 437}, "debye_temperature_of_the_mean_frequency_K": 681, "widest_gap_cm-1": 24, "branch_groups": [{"branches": 26, "range_cm-1": [0, 427], "kinetic_energy_percent": {"O": 40, "Ca": 23, "Ga": 19, "Fe": 18}}, {"branches": 16, "range_cm-1": [451, 748], "kinetic_energy_percent": {"O": 85}}], "zero_point_energy_meV_per_atom": 66.0, "vibrational_free_energy_meV_per_atom": {"50 K": 66, "100 K": 64, "200 K": 56, "298 K": 39, "600 K": -46, "1000 K": -216}, "vibrational_entropy_J_per_K_mol_atoms": {"50 K": 1.1, "100 K": 4.5, "200 K": 12.4, "298 K": 19.3, "600 K": 34.3, "1000 K": 46.4}, "isochoric_heat_capacity_J_per_K_mol_atoms": {"50 K": 2.7, "100 K": 7.7, "200 K": 15.1, "298 K": 19.1, "600 K": 23.2, "1000 K": 24.3}, "isochoric_specific_heat_at_298_K_J_per_g_K": 0.583, "mean_on_site_force_constant_N_per_m": {"Ca": 147, "Fe": 322, "Ga": 341, "O": 210}, "rms_displacement_along_one_axis_at_298_K_Å": {"Ca": 0.081, "Fe": 0.081, "Ga": 0.079, "O": 0.089}, "rms_displacement_along_one_axis_at_0_K_Å": {"Ca": 0.046, "Fe": 0.041, "Ga": 0.039, "O": 0.057}, "rms_displacement_by_axis_at_298_K_Å": {"Ca": {"a": 0.082, "b": 0.086, "c": 0.074}, "Fe": {"a": 0.086, "b": 0.075, "c": 0.081}, "Ga": {"a": 0.081, "b": 0.074, "c": 0.08}, "O": {"a": 0.096, "b": 0.085, "c": 0.087}}}, "ground_state": {"method": "r²SCAN+U", "program": "dft", "energy_above_hull_meV_per_atom": 73, "magnetic_order": "antiferromagnetic"}, "notes_on_the_results": {"notes": ["The zone's boundary is listed only where a wave doubles the cell. The softest mode there has 36% of its kinetic energy on Ga, 31% on Fe and 26% on O, and moves the atoms mostly along c.", "The forces are those of its calculated antiferromagnetic order at 0 K."]}, "run_times": {"this_property": ["r²SCAN+U single point, 117 runs (spin-polarised): from 19 s (28 atoms, 64 k-points) to 2.1 min (56 atoms, 32 k-points) on 16 vCPUs (AMD EPYC), summing to 93 min.", "PBEsol+U single point (28 atoms, 24 k-points, spin-polarised): 17 s on 4 vCPUs (AMD EPYC).", "PBEsol+U single point (28 atoms, 96 k-points, spin-polarised): 16 s on 16 vCPUs (AMD EPYC).", "PBEsol+U relaxation (28 atoms, 24 k-points, spin-polarised, 8 steps): 15 s on 16 vCPUs (AMD EPYC).", "PBEsol+U single point with band energies, 3 runs (28 atoms, 96 k-points, spin-polarised): from 22 s (bands at 18 k-points) to 41 s (bands at 73 k-points) on 16 vCPUs (AMD EPYC), summing to 1.7 min.", "PBEsol+U DFPT permittivity and Born charges with their ground state (28 atoms, 50 k-points, further k-points of its own for the field's response, spin-polarised): 65 s on 16 vCPUs (AMD EPYC).", "phonopy, phonon spectrum and thermal properties from given force constants (14 atoms): 4 s on 4 vCPUs (AMD EPYC).", "phonopy, phonon density of states from given force constants (14 atoms): 3 s on 4 vCPUs (AMD EPYC).", "phonopy, phonon dispersion from given force constants (14 atoms): 1 s on 4 vCPUs (AMD EPYC).", "Together these used 26 vCPU-hours."]}}